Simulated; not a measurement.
{"formula": "PdAgZn14", "space_group": "P4/mmm", "property": "orbital make-up of the electronic states", "method": {"name": "r²SCAN, with Löwdin's projections of the states", "program": "our DFT code", "known_error": "In our tests on 61 crystals, our DFT code and VASP agreed within 0.05 eV on a centre and 1 point on a share nine times in ten, but another choice of orbitals often changes a share by 10 to 60% of itself, and typically moves a centre by 0.1 eV, or by 0.3 for an early metal's d and 0.7 for a metal's p."}, "notes": ["Our DFT code projects the states on free atoms' orbitals, made orthogonal by Löwdin's method, and our own script averages over energy, so counts and shares are approximate.", "A shell's centre is the mean energy of the middle 80% of its filled states, over all its element's atoms, and its marks are the means around their 10% and 90% points. Its count includes its share of the bonds, so a formally empty shell has one too.", "In our tests against measurement (in arXiv:1505.05245 and arXiv:2007.11150), r²SCAN put the d states of Zn and Cd 1.6 to 3.2 eV too high.", "Energies are from the Fermi level, and states are counted down to −12 eV, or −17 for Zn 3d. A shell may have gaps between its marks, so its centre is a mean and needn't be a level. Weight in a distant band can pull a mark far out, and the centre too.", "Densities of states are of both spins, and are converged to about 5%, except beside narrow peaks and in dips. Those at the Fermi level are averaged over about 0.1 eV, so beside a steep edge they take in its tail."], "caution": "Some of these results are doubtful; see the notes after them.", "values": {"filled_shells": {"Pd 4d": {"electrons_per_atom": 9.6, "centre_eV": -3.74, "lower_mark_eV": -5.6, "upper_mark_eV": -2.4}, "Ag 4d": {"electrons_per_atom": 9.8, "centre_eV": -5.97, "lower_mark_eV": -7.6, "upper_mark_eV": -4.9}, "Zn 3d": {"electrons_per_atom": 10.0, "centre_eV": -8.09, "lower_mark_eV": -8.8, "upper_mark_eV": -7.5}}, "states_at_the_fermi_level_per_eV_per_atom": 0.28, "mean_states_per_eV_per_atom_in_ranges_from_the_fermi_level": {"−1.5 to 0 eV": 0.24, "−0.3 to 0 eV": 0.25, "0 to 0.3 eV": 0.3, "0 to 1.5 eV": 0.29}, "shares_at_the_fermi_level_percent": {"Pd 4d": 4, "Zn 3d": 3, "Ag 4d": 1, "the rest": 92}, "states_at_the_fermi_level_per_eV_per_atom_of_its_element": {"Pd 4d": 0.19, "Ag 4d": 0.066, "Zn 3d": 0.008}}, "structure": {"cell": {"a": 5.436, "c": 7.675}, "sites": [["Pd", "1a", 0, 0, 0], ["Ag", "1c", 0.5, 0.5, 0], ["Zn", "1b", 0, 0, 0.5], ["Zn", "1d", 0.5, 0.5, 0.5], ["Zn", "2e", 0, 0.5, 0.5], ["Zn", "2f", 0, 0.5, 0], ["Zn", "8r", 0.2472, 0.2472, 0.2559]], "relaxed_in": "r²SCAN", "starting_structure": "a calculated one from the Alexandria database"}, "ground_state": {"method": "r²SCAN", "program": "our DFT code", "energy_above_hull_meV_per_atom": 46, "magnetic_order": "none"}, "notes_on_the_results": {"notes": ["Within 1.5 eV of the Fermi level the density of states, per eV and atom and averaged over about 0.1 eV, is highest (0.31) at +0.20 eV. Within 1.5 eV of the Fermi level it is lowest (0.18) at −0.60 eV.", "The rest of the states lies in shells that aren't named, such as most elements' outer s, or in no orbital, as between the atoms. At the Fermi level it is so large that the named shells are a poor description. Most metals' empty p shells aren't projected on, so their neighbours' counts and shares take in part of that weight."]}, "run_times": {"this_property": ["Our DFT code, r²SCAN single point with density of states (16 atoms, 245 k-points, 1,296-point k-mesh for the density of states): 31 s on 16 vCPUs (Intel Xeon)."]}}